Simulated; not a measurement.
{"formula": "Rb6KO4", "space_group": "P6_3mc", "property": "electric field gradients and quadrupole couplings", "method": {"name": "r²SCAN+rVV10", "program": "dft", "known_error": "In our tests on 74 crystals, none a known magnet or with a U, 83 quadrupole couplings lay typically 10% from the measured ones, but small ones can be far off, and in four salts with nearly degenerate d orbitals Fe's Mössbauer splittings were mostly 1.6 to 3 times too large."}, "notes": ["The gradients are for atoms at rest. Vzz is the tensor's principal value of largest size. A coupling is the size of eQVzz/h, for the isotope's tabulated quadrupole moment Q (Stone, IAEA, INDC(NDS)-0833, 2021). A site's number counts its element's sites in the structure's order.", "The remaining notes are on the crystal's structure and ground state.", "r²SCAN+rVV10 can give a metal moments that are too large, or that the real one lacks, and can choose the wrong order."], "caution": "Some of these results are doubtful; see the notes after them.", "values": {"sites": {"Rb1": {"Vzz_1e21_V_per_m2": 8.36, "asymmetry": 0.57, "isotope": "87Rb", "quadrupole_coupling_size_MHz": 27.0, "highest_NQR_line_MHz": 14.2}, "Rb2": {"Vzz_1e21_V_per_m2": 2.44, "asymmetry": 0.55, "isotope": "87Rb", "quadrupole_coupling_size_MHz": 7.87, "highest_NQR_line_MHz": 4.13}, "K": {"Vzz_1e21_V_per_m2": -0.93, "asymmetry": 0.9, "Vzz_axis": "towards a neighbouring O", "isotope": "39K", "quadrupole_coupling_size_MHz": 1.36, "highest_NQR_line_MHz": 0.764}, "O1": {"Vzz_1e21_V_per_m2": 1.52, "asymmetry": 0.02, "isotope": "17O", "quadrupole_coupling_size_MHz": 0.939, "highest_NQR_line_MHz": 0.282}, "O2": {"Vzz_1e21_V_per_m2": 7.38, "asymmetry": 0.16, "isotope": "17O", "quadrupole_coupling_size_MHz": 4.57, "highest_NQR_line_MHz": 1.36}}}, "structure": {"cell": {"a": 9.338, "c": 6.84}, "sites": [["Rb", "6c", 0.1405, 0.8595, 0], ["Rb", "6c", 0.4642, 0.5358, 0.3331], ["K", "2b", "1/3", "2/3", 0.7217], ["O", "2b", "1/3", "2/3", 0.0878], ["O", "6c", 0.1822, 0.8178, 0.5918]], "relaxed_in": "r²SCAN+rVV10", "starting_structure": "a calculated one from the Alexandria database"}, "ground_state": {"method": "r²SCAN+rVV10", "program": "dft", "energy_above_hull_meV_per_atom": 39, "magnetic_order": "ferromagnetic", "kind_of_order_is_decided_in_this_method": false}, "notes_on_the_results": {"notes": ["At Rb1, Rb2, O1 and O2, a coarser mesh of k-points may change the gradient by up to a quarter, or by 0.04 × 10²¹ V/m² where it is small.", "The gradients are those of the magnetic state, whose order, uneven filling of the orbitals or slight distortion can give a site a gradient or an asymmetry that the structure's symmetry forbids. Where it makes a site's atoms differ, the largest is given. Vzz runs from −6.93 to +8.36 at Rb1, from +1.27 to +2.44 at Rb2 and from +5.18 to +7.38 at O2. An NQR line leaves out the hyperfine field of that order, which would split it.", "Where the asymmetry is near 1, Vzz's sign and axis say little.", "The remaining notes are on the crystal's structure and ground state.", "The magnetic order is undecided, since no other order was obtained on this structure.", "A distortion to a lower symmetry strains the crystal by up to 0.8% and shifts atoms by up to 0.09 Å, which is averaged out in the structure that is given.", "The ground state's Fermi level lies about 0.2 eV below a gap of about 2.0 eV, with 2 holes between them for every 22 atoms. The crystal's carriers and moments are those of holes in its anions' p bands. A functional without exact exchange spreads such holes too far, and so can a hybrid on the same symmetric structure. A real crystal would probably trap them, on single anions or in bonds between two, and not be a magnetic metal."]}, "run_times": {"this_property": ["r²SCAN+rVV10 single point with electric field gradients, 2 runs (22 atoms, spin-polarised): 4.0 min (192 k-points) and 5.9 min (384 k-points) on 16 vCPUs (Intel Xeon)."]}}